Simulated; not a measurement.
{"formula": "TiGeVO6", "space_group": "P4_2nm", "property": "surface energy and band edges", "of": {"face": "(2 1 0)", "terminations": ["3 O, with TiGeV at 1.19 Å beneath it as cut", "3 O, with 3 O at 0.21 Å, TiGeV at 0.39 Å and 3 O at 0.79 Å beneath it as cut"]}, "method": {"name": "r²SCAN+U (U = 1.4 eV on Ti and 1 eV on V) on a slab", "program": "dft", "known_error": "Magnets with a gap are untested, and on ten faces of other crystals ionisation energies were on average 0.8 eV too low in r²SCAN and 0.4 eV off in HSE06, and up to 1.7 and 1.1 too low. No slab in those tests had a U."}, "notes": ["The slab was started in the crystal's magnetic order, and no other was tried at the face.", "The band edges are the crystal's own, and leave out the face's states in the gap, which either side may hold.", "The moments are sizes, for each element's outermost atoms, however deep those lie. Each is within a sphere whose radius is about 0.4 of its atom's shortest bond, so a change in that bond at the face changes the value by that alone.", "The cut isn't flat, but goes round some atoms.", "The cut breaks 4.5 Ge–O (1.89 Å), 4.5 Ti–O (1.96 Å) and 4.5 V–O (1.91 Å) bonds per nm², for the two new faces together.", "The slab's two sides differ, so its energy and stress are their means, and any pair of numbers is in the order of the terminations.", "The slab is bare and stoichiometric. A learned potential (PET-OMat) chose its cut and starting positions, from which r²SCAN+U relaxed it, with its middle held. A reconstruction may have been missed.", "The remaining notes are on the crystal's structure and ground state.", "r²SCAN+U can choose the wrong magnetic order, or give one to a crystal that really has none.", "A U can give moments to a compound with one d electron that really has none, as it does the metal SrVO₃, and VO₂, whose ions really pair."], "caution": "Some of these results are doubtful; see the notes after them.", "structure": {"cell": {"a": 4.486, "c": 8.824}, "sites": [["Ti", "2a", 0, 0, 0], ["Ge", "2a", 0, 0, 0.3387], ["V", "2a", 0, 0, 0.6708], ["O", "4c", 0.1911, 0.1911, 0.5029], ["O", "4c", 0.1986, 0.1986, 0.1783], ["O", "4c", 0.2018, 0.2018, 0.8404]], "relaxed_in": "r²SCAN+U (U = 1.4 eV on Ti and 1 eV on V)", "starting_structure": "a calculated one from the Alexandria database", "slab": {"atoms": 162, "thickness_A": 18.1, "surface_cell": {"a": 8.82, "b": 10.03, "gamma": 90.0}}}, "values": {"mean_surface_energy_J_per_m2": 1.0, "ionisation_energy_eV": [7.04, 7.22], "electron_affinity_eV": [5.43, 5.6], "filled_surface_states_above_valence_top_eV": 0.89, "empty_surface_states_below_conduction_bottom_eV": 0.17, "mean_tensile_surface_stress_averaged_over_directions_N_per_m": 1.2, "outer_atoms_move_out_from_slab_middle_A": [{"O": {"least": -0.16, "greatest": 0.0}}, {"O": {"least": 0.14, "greatest": 0.25}}], "moment_within_spheres_of_topmost_atoms_μB": [{"V": 0.76}, {"V": 0.75}], "their_moment_within_spheres_in_the_crystal_μB": [{"V": 0.81}, {"V": 0.81}]}, "ground_state": {"method": "r²SCAN+U", "program": "dft", "energy_above_hull_meV_per_atom": 16, "magnetic_order": "antiferromagnetic"}, "notes_on_the_results": {"notes": ["Those differ slightly, which adds to the error of any difference between the runs, and can by itself fail a check.", "A calculation of the band edges in HSE06 failed.", "In the slab's middle, the orbitals that have a U started from the crystal's own filling. Near its faces they went on from a thinner slab's, which had started from that too. The free atoms were slightly shaken. Some or all of the outer V ions ended in another filling than the crystal's. The outer ions' other fillings weren't searched, and one may lie lower."]}, "run_times": {"this_property": ["The learned potential PET-OMat, first guess at the structure, which DFT may not use (18 atoms): 5 s on 4 vCPUs (AMD EPYC).", "The learned potential PET-OMat, screening and relaxations of candidate slabs, 6 runs: from 9 s (at most 96 atoms) to 4.6 min (at most 96 atoms, 10 faces) on 16 vCPUs, summing to 12 min.", "r²SCAN+U relaxation in a fixed cell, 12 runs (spin-polarised): from 32 s (18 atoms, 72 k-points, 6 steps) to 18 min (162 atoms, 9 k-points, cell with vacuum, 7 steps) on 16 vCPUs (Intel Xeon), summing to 60 min.", "r²SCAN+U single point, 4 runs (18 atoms, spin-polarised): from 31 s (72 k-points) to 91 s (105 k-points) on 4 vCPUs (Intel Xeon), summing to 4.0 min.", "r²SCAN+U single point, 15 runs (spin-polarised): from 31 s (18 atoms, 220 k-points) to 2.2 h (90 atoms, 78 k-points, cell with vacuum) on 16 vCPUs (Intel Xeon), summing to 3.3 h.", "r²SCAN+U single point with band energies, 3 runs (spin-polarised, cell with vacuum): from 9.8 min (108 atoms, 20 k-points, bands at 20 k-points) to 17 min (90 atoms, 28 k-points, bands at 35 k-points) on 16 vCPUs, summing to 37 min.", "r²SCAN+U single point with band energies (18 atoms, 75 k-points, bands at 1 k-point, spin-polarised): 45 s on 4 vCPUs (Intel Xeon).", "HSE06 single point with band energies (18 atoms, 75 k-points, bands at 3 k-points, spin-polarised): 57 s on 16 vCPUs (Intel Xeon).", "HSE06 single point, unfinished (72 atoms, 6 k-points, spin-polarised, cell with vacuum): 20 h on 16 vCPUs (Intel Xeon).", "HSE06 single point, unfinished (108 atoms, 4 k-points, spin-polarised, cell with vacuum): 10 h on 32 vCPUs (Intel Xeon).", "HSE06 single point (54 atoms, 8 k-points, spin-polarised, cell with vacuum): 2.6 h on 16 vCPUs (Intel Xeon).", "r²SCAN+U single point (90 atoms, 15 k-points, spin-polarised, cell with vacuum): 73 min on 16 vCPUs (Intel Xeon).", "Together these used 784 vCPU-hours.", "These runs were for 4 cuts of its faces together."]}}